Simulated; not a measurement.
{"material": "amorphous LaScO₃ on 4H-SiC", "family": "amorphous insulators on GaN and silicon carbide", "design": {"channel": "4H-SiC", "host": "La", "guest": "Sc", "share": 0.5, "nitrogen": 0}, "what": "one periodic stack of amorphous LaScO₃ and 4H-SiC(0001), with two interfaces", "formula": "La18Sc18C120H24O66Si120", "method": "Quenched from the melt with the learned potential PET-MAD, and partly relaxed in r²SCAN with the channel's inner planes held. The barriers use this stack's line-up, HSE06 edges for the channel, and dielectric-dependent PBE0 edges for the vibrating glass. The channel is two mirrored halves, whose backs are capped with hydrogen and face each other across a gap.", "check_against_measurements": {"summary": "Barriers for holes were compared with 18 photoemission values from three groups, mostly of simple oxides on GaN. A change of insulator within one group's values was 0.63 eV off, against 1.03 eV for predicting no change, but among the metal oxides alone it was hardly better than predicting no change. Barriers for electrons failed the same check (1.6 eV off, no better than no change), and oxynitrides, the interface's own dipole and the other properties are unchecked.", "properties": {"barrier for holes": {"bar": "missed, with an error in a change of 0.63 eV, where 0.5 was allowed and predicting no change gives 1.03", "least_change_taken_as_resolved": "0.65 eV"}}, "failed": {"barrier for electrons": "an error in a change of 1.63 eV, against a bar of 0.50 and 1.60 for predicting no change"}}, "known_limit": "Against 12 measured cases on GaN and SiC, ten of this method's conduction edges were within about 0.8 eV, as often high as low. MgO's was about 3 eV too low, and that of an oxide of Al and Ti 1.5 eV too high. So a change in the barrier for electrons between insulators was no better than predicting none.", "caveats": ["By our own rule, a cell is partly crystallised if its cations' strongest Bragg peak is over half a perfect crystal's. Glassy ones have 0.15 to 0.4 of it, and some lie between.", "The hybrid's gaps of these glasses can miss those of real films by about 2 eV either way. Silica's is 9.9 eV against a measured 8.9 (Afanas'ev and Stesmans, 2000), and MgO's barriers on GaN are 2.3 eV for holes and 0.1 for electrons, against a measured 1.2 and 2.8 (Supardan and colleagues, 2019)."], "quench_ps": 13.8, "partly_crystallised": false, "strongest_bragg_peak_of_the_cations": 0.379, "barriers_ev": {"electrons": 0.506, "holes": 1.811}, "r2scan_gap_at_one_k_point_ev": 1.607, "largest_force_left_ev_angstrom": 0.067, "structure_from_learned_potential": {"lattice_angstrom": [[9.228, 5.328, 0.0], [-9.228, 5.328, 0.0], [0.0, 0.0, 44.966]], "sites_fractional": [["Si", 0.002, 0.5017, 0.611], ["Si", 0.1702, 0.8338, 0.61], ["Si", 0.004, 0.0006, 0.6077], ["Si", 0.1723, 0.334, 0.6108], ["Si", 0.3386, 0.6686, 0.6102], ["Si", 0.3375, 0.1656, 0.6082], ["Si", 0.5046, 0.5035, 0.609], ["Si", 0.6704, 0.8397, 0.6094], ["Si", 0.5035, 0.0004, 0.6101], ["Si", 0.6701, 0.3325, 0.6104], ["Si", 0.835, 0.6701, 0.6098], ["Si", 0.8403, 0.1681, 0.6097], ["C", 0.1692, 0.667, 0.5965], ["C", 0.3362, 0.9986, 0.5953], ["C", 0.171, 0.1686, 0.5953], ["C", 0.3358, 0.5003, 0.596], ["C", 0.5023, 0.8351, 0.5954], ["C", 0.5043, 0.3348, 0.5958], ["C", 0.6701, 0.6709, 0.5956], ["C", 0.8381, 0.0028, 0.5948], ["C", 0.6713, 0.1669, 0.5964], ["C", 0.8352, 0.5018, 0.5964], ["C", 0.0034, 0.8331, 0.5955], ["C", 0.0055, 0.3363, 0.5967], ["Si", 0.1669, 0.6667, 0.554], ["Si", 0.3337, 0.9992, 0.5534], ["Si", 0.1674, 0.1675, 0.5533], ["Si", 0.3333, 0.4998, 0.5537], ["Si", 0.5001, 0.8336, 0.5536], ["Si", 0.501, 0.3338, 0.5536], ["Si", 0.6672, 0.6674, 0.5536], ["Si", 0.8338, 0.0005, 0.5532], ["Si", 0.6674, 0.1666, 0.5539], ["Si", 0.8335, 0.5003, 0.554], ["Si", 0.0005, 0.8328, 0.5534], ["Si", 0.0011, 0.3341, 0.554], ["C", 0.1667, 0.5, 0.5396], ["C", 0.3333, 0.8333, 0.5396], ["C", 0.1667, 1.0, 0.5396], ["C", 0.3333, 0.3333, 0.5396], ["C", 0.5, 0.6667, 0.5396], ["C", 0.5, 0.1667, 0.5396], ["C", 0.6667, 0.5, 0.5396], ["C", 0.8333, 0.8333, 0.5396], ["C", 0.6667, 1.0, 0.5396], ["C", 0.8333, 0.3333, 0.5396], ["C", 0.0, 0.6667, 0.5396], ["C", 0.0, 0.1667, 0.5396], ["Si", 0.1667, 0.5, 0.4975], ["Si", 0.3333, 0.8333, 0.4975], ["Si", 0.1667, 1.0, 0.4975], ["Si", 0.3333, 0.3333, 0.4975], ["Si", 0.5, 0.6667, 0.4975], ["Si", 0.5, 0.1667, 0.4975], ["Si", 0.6667, 0.5, 0.4975], ["Si", 0.8333, 0.8333, 0.4975], ["Si", 0.6667, 1.0, 0.4975], ["Si", 0.8333, 0.3333, 0.4975], ["Si", 0.0, 0.6667, 0.4975], ["Si", 0.0, 0.1667, 0.4975], ["C", 0.1667, 0.6667, 0.4834], ["C", 0.3333, 0.0, 0.4834], ["C", 0.1667, 0.1667, 0.4834], ["C", 0.3333, 0.5, 0.4834], ["C", 0.5, 0.8333, 0.4834], ["C", 0.5, 0.3333, 0.4834], ["C", 0.6667, 0.6667, 0.4834], ["C", 0.8333, 0.0, 0.4834], ["C", 0.6667, 0.1667, 0.4834], ["C", 0.8333, 0.5, 0.4834], ["C", 0.0, 0.8333, 0.4834], ["C", 0.0, 0.3333, 0.4834], ["Si", 0.1667, 0.6667, 0.4415], ["Si", 0.3333, 0.0, 0.4415], ["Si", 0.1667, 0.1667, 0.4415], ["Si", 0.3333, 0.5, 0.4415], ["Si", 0.5, 0.8333, 0.4415], ["Si", 0.5, 0.3333, 0.4415], ["Si", 0.6667, 0.6667, 0.4415], ["Si", 0.8333, 0.0, 0.4415], ["Si", 0.6667, 0.1667, 0.4415], ["Si", 0.8333, 0.5, 0.4415], ["Si", 0.0, 0.8333, 0.4415], ["Si", 0.0, 0.3333, 0.4415], ["C", 1.0, 0.5, 0.4276], ["C", 0.1667, 0.8333, 0.4276], ["C", 0.0, 0.0, 0.4276], ["C", 0.1667, 0.3333, 0.4276], ["C", 0.3333, 0.6667, 0.4276], ["C", 0.3333, 0.1667, 0.4276], ["C", 0.5, 0.5, 0.4276], ["C", 0.6667, 0.8333, 0.4276], ["C", 0.5, 1.0, 0.4276], ["C", 0.6667, 0.3333, 0.4276], ["C", 0.8333, 0.6667, 0.4276], ["C", 0.8333, 0.1667, 0.4276], ["Si", 1.0, 0.5, 0.3855], ["Si", 0.1667, 0.8333, 0.3855], ["Si", 0.0, 0.0, 0.3855], ["Si", 0.1667, 0.3333, 0.3855], ["Si", 0.3333, 0.6667, 0.3855], ["Si", 0.3333, 0.1667, 0.3855], ["Si", 0.5, 0.5, 0.3855], ["Si", 0.6667, 0.8333, 0.3855], ["Si", 0.5, 1.0, 0.3855], ["Si", 0.6667, 0.3333, 0.3855], ["Si", 0.8333, 0.6667, 0.3855], ["Si", 0.8333, 0.1667, 0.3855], ["C", 0.1667, 0.6667, 0.3714], ["C", 0.3333, 0.0, 0.3714], ["C", 0.1667, 0.1667, 0.3714], ["C", 0.3333, 0.5, 0.3714], ["C", 0.5, 0.8333, 0.3714], ["C", 0.5, 0.3333, 0.3714], ["C", 0.6667, 0.6667, 0.3714], ["C", 0.8333, 0.0, 0.3714], ["C", 0.6667, 0.1667, 0.3714], ["C", 0.8333, 0.5, 0.3714], ["C", 0.0, 0.8333, 0.3714], ["C", 0.0, 0.3333, 0.3714], ["H", 0.1667, 0.6667, 0.3476], ["H", 0.3333, 0.0, 0.3476], ["H", 0.1667, 0.1667, 0.3476], ["H", 0.3333, 0.5, 0.3476], ["H", 0.5, 0.8333, 0.3476], ["H", 0.5, 0.3333, 0.3476], ["H", 0.6667, 0.6667, 0.3476], ["H", 0.8333, 0.0, 0.3476], ["H", 0.6667, 0.1667, 0.3476], ["H", 0.8333, 0.5, 0.3476], ["H", 0.0, 0.8333, 0.3476], ["H", 0.0, 0.3333, 0.3476], ["Si", 0.9983, 0.5032, 0.9978], ["Si", 0.1655, 0.8334, 0.9982], ["Si", 0.9962, 0.0023, 0.0008], ["Si", 0.1638, 0.3345, 0.9989], ["Si", 0.3292, 0.6661, 0.9993], ["Si", 0.328, 0.166, 0.0006], ["Si", 0.5019, 0.5004, 0.9998], ["Si", 0.6601, 0.8337, 0.001], ["Si", 0.4958, 0.9997, 0.0006], ["Si", 0.6622, 0.3308, 0.9985], ["Si", 0.8326, 0.6746, 0.9993], ["Si", 0.8304, 0.1671, 0.0016], ["C", 0.1633, 0.6663, 0.0136], ["C", 0.3298, 1.0, 0.0141], ["C", 0.1633, 0.1686, 0.0143], ["C", 0.3325, 0.5003, 0.0133], ["C", 0.4944, 0.8327, 0.0145], ["C", 0.4978, 0.3318, 0.014], ["C", 0.6653, 0.6691, 0.0145], ["C", 0.8294, 1.0, 0.0148], ["C", 0.6637, 0.167, 0.0143], ["C", 0.8301, 0.5018, 0.012], ["C", 0.0008, 0.8366, 0.0138], ["C", 0.9983, 0.3368, 0.0135], ["Si", 0.1659, 0.6664, 0.0554], ["Si", 0.3323, 0.9996, 0.0558], ["Si", 0.1663, 0.1673, 0.056], ["Si", 0.3331, 0.5, 0.0554], ["Si", 0.4986, 0.8328, 0.0561], ["Si", 0.4998, 0.333, 0.0558], ["Si", 0.6665, 0.6669, 0.056], ["Si", 0.8327, 0.0001, 0.0564], ["Si", 0.6665, 0.167, 0.0561], ["Si", 0.8329, 0.5004, 0.0549], ["Si", 0.0005, 0.8337, 0.0557], ["Si", 0.9997, 0.3341, 0.0556], ["C", 0.1667, 0.5, 0.0699], ["C", 0.3333, 0.8333, 0.0699], ["C", 0.1667, 1.0, 0.0699], ["C", 0.3333, 0.3333, 0.0699], ["C", 0.5, 0.6667, 0.0699], ["C", 0.5, 0.1667, 0.0699], ["C", 0.6667, 0.5, 0.0699], ["C", 0.8333, 0.8333, 0.0699], ["C", 0.6667, 1.0, 0.0699], ["C", 0.8333, 0.3333, 0.0699], ["C", 0.0, 0.6667, 0.0699], ["C", 0.0, 0.1667, 0.0699], ["Si", 0.1667, 0.5, 0.112], ["Si", 0.3333, 0.8333, 0.112], ["Si", 0.1667, 1.0, 0.112], ["Si", 0.3333, 0.3333, 0.112], ["Si", 0.5, 0.6667, 0.112], ["Si", 0.5, 0.1667, 0.112], ["Si", 0.6667, 0.5, 0.112], ["Si", 0.8333, 0.8333, 0.112], ["Si", 0.6667, 1.0, 0.112], ["Si", 0.8333, 0.3333, 0.112], ["Si", 0.0, 0.6667, 0.112], ["Si", 0.0, 0.1667, 0.112], ["C", 0.1667, 0.6667, 0.126], ["C", 0.3333, 0.0, 0.126], ["C", 0.1667, 0.1667, 0.126], ["C", 0.3333, 0.5, 0.126], ["C", 0.5, 0.8333, 0.126], ["C", 0.5, 0.3333, 0.126], ["C", 0.6667, 0.6667, 0.126], ["C", 0.8333, 0.0, 0.126], ["C", 0.6667, 0.1667, 0.126], ["C", 0.8333, 0.5, 0.126], ["C", 0.0, 0.8333, 0.126], ["C", 0.0, 0.3333, 0.126], ["Si", 0.1667, 0.6667, 0.168], ["Si", 0.3333, 0.0, 0.168], ["Si", 0.1667, 0.1667, 0.168], ["Si", 0.3333, 0.5, 0.168], ["Si", 0.5, 0.8333, 0.168], ["Si", 0.5, 0.3333, 0.168], ["Si", 0.6667, 0.6667, 0.168], ["Si", 0.8333, 0.0, 0.168], ["Si", 0.6667, 0.1667, 0.168], ["Si", 0.8333, 0.5, 0.168], ["Si", 0.0, 0.8333, 0.168], ["Si", 0.0, 0.3333, 0.168], ["C", 1.0, 0.5, 0.1819], ["C", 0.1667, 0.8333, 0.1819], ["C", 0.0, 0.0, 0.1819], ["C", 0.1667, 0.3333, 0.1819], ["C", 0.3333, 0.6667, 0.1819], ["C", 0.3333, 0.1667, 0.1819], ["C", 0.5, 0.5, 0.1819], ["C", 0.6667, 0.8333, 0.1819], ["C", 0.5, 1.0, 0.1819], ["C", 0.6667, 0.3333, 0.1819], ["C", 0.8333, 0.6667, 0.1819], ["C", 0.8333, 0.1667, 0.1819], ["Si", 1.0, 0.5, 0.224], ["Si", 0.1667, 0.8333, 0.224], ["Si", 0.0, 0.0, 0.224], ["Si", 0.1667, 0.3333, 0.224], ["Si", 0.3333, 0.6667, 0.224], ["Si", 0.3333, 0.1667, 0.224], ["Si", 0.5, 0.5, 0.224], ["Si", 0.6667, 0.8333, 0.224], ["Si", 0.5, 1.0, 0.224], ["Si", 0.6667, 0.3333, 0.224], ["Si", 0.8333, 0.6667, 0.224], ["Si", 0.8333, 0.1667, 0.224], ["C", 0.1667, 0.6667, 0.238], ["C", 0.3333, 0.0, 0.238], ["C", 0.1667, 0.1667, 0.238], ["C", 0.3333, 0.5, 0.238], ["C", 0.5, 0.8333, 0.238], ["C", 0.5, 0.3333, 0.238], ["C", 0.6667, 0.6667, 0.238], ["C", 0.8333, 0.0, 0.238], ["C", 0.6667, 0.1667, 0.238], ["C", 0.8333, 0.5, 0.238], ["C", 0.0, 0.8333, 0.238], ["C", 0.0, 0.3333, 0.238], ["H", 0.1667, 0.6667, 0.2618], ["H", 0.3333, 0.0, 0.2618], ["H", 0.1667, 0.1667, 0.2618], ["H", 0.3333, 0.5, 0.2618], ["H", 0.5, 0.8333, 0.2618], ["H", 0.5, 0.3333, 0.2618], ["H", 0.6667, 0.6667, 0.2618], ["H", 0.8333, 0.0, 0.2618], ["H", 0.6667, 0.1667, 0.2618], ["H", 0.8333, 0.5, 0.2618], ["H", 0.0, 0.8333, 0.2618], ["H", 0.0, 0.3333, 0.2618], ["O", 0.539, 0.1935, 0.7664], ["Sc", 0.8194, 0.4998, 0.6717], ["O", 0.8047, 0.3803, 0.8984], ["O", 0.2274, 0.7486, 0.8435], ["O", 0.5076, 0.5093, 0.6453], ["O", 0.1763, 0.4128, 0.7672], ["La", 0.1729, 0.6251, 0.7945], ["La", 0.6896, 0.1274, 0.6854], ["O", 0.5027, 0.006, 0.6468], ["O", 0.5273, 0.0497, 0.9082], ["O", 0.8511, 0.9972, 0.7856], ["O", 0.6404, 0.7362, 0.7534], ["O", 0.3976, 0.6209, 0.7127], ["O", 0.9828, 0.9405, 0.9056], ["O", 0.174, 0.2575, 0.9086], ["Sc", 0.7866, 0.3921, 0.7902], ["O", 0.1442, 0.4546, 0.8316], ["Sc", 0.166, 0.6777, 0.933], ["O", 0.3429, 0.8647, 0.7072], ["La", 0.4295, 0.4986, 0.761], ["O", 0.5157, 0.4997, 0.9642], ["La", 0.6475, 0.0323, 0.7909], ["O", 0.3869, 0.7436, 0.908], ["O", 0.0069, 0.9999, 0.6441], ["O", 0.6563, 0.5003, 0.6976], ["O", 0.9592, 0.8249, 0.7572], ["O", 0.6536, 0.841, 0.9651], ["La", 0.8009, 0.7158, 0.7999], ["O", 0.4105, 0.8118, 0.7761], ["O", 0.8327, 0.6969, 0.9636], ["O", 0.1729, 0.8393, 0.6474], ["Sc", 0.8126, 0.8543, 0.9359], ["La", 0.6251, 0.6993, 0.6812], ["O", 0.316, 0.1572, 0.9643], ["O", 0.9894, 0.6783, 0.6945], ["Sc", 0.4666, 0.8123, 0.734], ["O", 0.3642, 0.4683, 0.8734], ["La", 0.388, 0.328, 0.6795], ["O", 0.8559, 0.1677, 0.6467], ["O", 0.0017, 0.5056, 0.9609], ["O", 0.273, 0.1825, 0.786], ["La", 0.411, 0.7097, 0.8602], ["Sc", 0.5521, 0.9056, 0.9325], ["O", 0.6667, 0.9858, 0.7305], ["Sc", 0.1374, 0.3419, 0.8697], ["La", 0.1944, 0.6298, 0.6835], ["O", 0.1318, 0.1659, 0.8501], ["La", 0.9878, 0.5272, 0.8645], ["O", 0.5065, 0.3338, 0.9094], ["O", 0.6624, 0.2439, 0.8189], ["O", 0.765, 0.0119, 0.9169], ["O", 0.8726, 0.2746, 0.776], ["Sc", 0.4662, 0.1558, 0.9354], ["O", 0.3259, 0.667, 0.9629], ["La", 0.9351, 0.2832, 0.9297], ["O", 0.4097, 0.3205, 0.7314], ["Sc", 0.3506, 0.2615, 0.8794], ["O", 0.6736, 0.8558, 0.6451], ["Sc", 0.6219, 0.3435, 0.7289], ["Sc", 0.9898, 0.3595, 0.7397], ["O", 0.6234, 0.9419, 0.8428], ["O", 0.156, 0.3324, 0.9629], ["O", 0.9219, 0.8326, 0.8411], ["O", 0.9121, 0.2315, 0.8699], ["O", 0.8616, 0.8883, 0.6985], ["O", 0.8126, 0.3613, 0.7099], ["O", 0.6776, 0.3304, 0.6469], ["La", 0.0782, 0.2116, 0.8011], ["O", 0.2818, 0.0714, 0.9055], ["O", 0.5543, 0.4688, 0.8033], ["O", 0.1221, 0.485, 0.9034], ["O", 0.6518, 0.315, 0.9622], ["O", 0.0631, 0.5775, 0.746], ["Sc", 0.0076, 0.8585, 0.6748], ["O", 0.9846, 0.0056, 0.9648], ["La", 0.1482, 0.9101, 0.8671], ["Sc", 0.4679, 0.2553, 0.8076], ["O", 0.3434, 0.6686, 0.6463], ["O", 0.6667, 0.6958, 0.9103], ["O", 0.4967, 0.0062, 0.9645], ["O", 0.174, 0.3204, 0.6482], ["O", 0.9877, 0.219, 0.7101], ["Sc", 0.8197, 0.9161, 0.7419], ["O", 0.0575, 0.7075, 0.8991], ["O", 0.4134, 0.1694, 0.8486], ["O", 0.8368, 0.6785, 0.6469], ["O", 0.1859, 0.0342, 0.6956], ["Sc", 0.1432, 0.0892, 0.9328], ["O", 0.3421, 0.1578, 0.6444], ["O", 0.1676, 0.8253, 0.9622], ["O", 0.9283, 0.5686, 0.8114], ["La", 0.8551, 0.9836, 0.8684], ["Sc", 0.9276, 0.6477, 0.7363], ["La", 0.2986, 0.0681, 0.7433], ["O", 0.495, 0.1673, 0.7001], ["La", 0.6452, 0.1717, 0.8685], ["O", 0.7503, 0.5054, 0.7586], ["Sc", 0.343, 0.0014, 0.6726], ["La", 0.3654, 0.5046, 0.9285], ["O", 0.996, 0.5041, 0.6477], ["Sc", 0.0091, 0.1544, 0.6705], ["La", 0.7259, 0.5194, 0.9262]]}, "structure_after_r2scan": {"lattice_angstrom": [[9.228, 5.328, 0.0], [-9.228, 5.328, 0.0], [0.0, 0.0, 44.966]], "sites_fractional": [["Si", 0.0011, 0.4987, 0.61], ["Si", 0.1686, 0.831, 0.6094], ["Si", 0.0013, 0.9981, 0.6088], ["Si", 0.1738, 0.3355, 0.6096], ["Si", 0.3375, 0.6678, 0.6098], ["Si", 0.3345, 0.1618, 0.6082], ["Si", 0.5037, 0.5032, 0.6088], ["Si", 0.6698, 0.8387, 0.6099], ["Si", 0.5026, 0.999, 0.6092], ["Si", 0.667, 0.3305, 0.6098], ["Si", 0.8337, 0.667, 0.6098], ["Si", 0.8394, 0.1676, 0.6088], ["C", 0.1681, 0.6652, 0.596], ["C", 0.335, 0.9968, 0.5949], ["C", 0.1686, 0.1661, 0.5956], ["C", 0.3364, 0.501, 0.5954], ["C", 0.5022, 0.8339, 0.5953], ["C", 0.5012, 0.3328, 0.5958], ["C", 0.6698, 0.6701, 0.5957], ["C", 0.837, 0.0011, 0.595], ["C", 0.6703, 0.1661, 0.5959], ["C", 0.8339, 0.4996, 0.5961], ["C", 0.002, 0.8321, 0.5958], ["C", 0.0053, 0.3347, 0.5959], ["Si", 0.1668, 0.6664, 0.5538], ["Si", 0.3335, 0.9989, 0.5533], ["Si", 0.1667, 0.1667, 0.5535], ["Si", 0.3335, 0.5001, 0.5535], ["Si", 0.5002, 0.8333, 0.5536], ["Si", 0.5003, 0.3333, 0.5536], ["Si", 0.6672, 0.6675, 0.5537], ["Si", 0.8337, 1.0, 0.5533], ["Si", 0.6673, 0.1664, 0.5536], ["Si", 0.8333, 0.5, 0.5539], ["Si", 0.0002, 0.8329, 0.5536], ["Si", 0.0012, 0.3338, 0.5537], ["C", 0.1667, 0.5, 0.5396], ["C", 0.3333, 0.8333, 0.5396], ["C", 0.1667, 1.0, 0.5396], ["C", 0.3333, 0.3333, 0.5396], ["C", 0.5, 0.6667, 0.5396], ["C", 0.5, 0.1667, 0.5396], ["C", 0.6667, 0.5, 0.5396], ["C", 0.8333, 0.8333, 0.5396], ["C", 0.6667, 1.0, 0.5396], ["C", 0.8333, 0.3333, 0.5396], ["C", 0.0, 0.6667, 0.5396], ["C", 0.0, 0.1667, 0.5396], ["Si", 0.1667, 0.5, 0.4975], ["Si", 0.3333, 0.8333, 0.4975], ["Si", 0.1667, 1.0, 0.4975], ["Si", 0.3333, 0.3333, 0.4975], ["Si", 0.5, 0.6667, 0.4975], ["Si", 0.5, 0.1667, 0.4975], ["Si", 0.6667, 0.5, 0.4975], ["Si", 0.8333, 0.8333, 0.4975], ["Si", 0.6667, 1.0, 0.4975], ["Si", 0.8333, 0.3333, 0.4975], ["Si", 0.0, 0.6667, 0.4975], ["Si", 0.0, 0.1667, 0.4975], ["C", 0.1667, 0.6667, 0.4834], ["C", 0.3333, 0.0, 0.4834], ["C", 0.1667, 0.1667, 0.4834], ["C", 0.3333, 0.5, 0.4834], ["C", 0.5, 0.8333, 0.4834], ["C", 0.5, 0.3333, 0.4834], ["C", 0.6667, 0.6667, 0.4834], ["C", 0.8333, 0.0, 0.4834], ["C", 0.6667, 0.1667, 0.4834], ["C", 0.8333, 0.5, 0.4834], ["C", 0.0, 0.8333, 0.4834], ["C", 0.0, 0.3333, 0.4834], ["Si", 0.1667, 0.6667, 0.4415], ["Si", 0.3333, 0.0, 0.4415], ["Si", 0.1667, 0.1667, 0.4415], ["Si", 0.3333, 0.5, 0.4415], ["Si", 0.5, 0.8333, 0.4415], ["Si", 0.5, 0.3333, 0.4415], ["Si", 0.6667, 0.6667, 0.4415], ["Si", 0.8333, 0.0, 0.4415], ["Si", 0.6667, 0.1667, 0.4415], ["Si", 0.8333, 0.5, 0.4415], ["Si", 0.0, 0.8333, 0.4415], ["Si", 0.0, 0.3333, 0.4415], ["C", 1.0, 0.5, 0.4276], ["C", 0.1667, 0.8333, 0.4276], ["C", 0.0, 0.0, 0.4276], ["C", 0.1667, 0.3333, 0.4276], ["C", 0.3333, 0.6667, 0.4276], ["C", 0.3333, 0.1667, 0.4276], ["C", 0.5, 0.5, 0.4276], ["C", 0.6667, 0.8333, 0.4276], ["C", 0.5, 1.0, 0.4276], ["C", 0.6667, 0.3333, 0.4276], ["C", 0.8333, 0.6667, 0.4276], ["C", 0.8333, 0.1667, 0.4276], ["Si", 1.0, 0.5, 0.3855], ["Si", 0.1667, 0.8333, 0.3855], ["Si", 0.0, 0.0, 0.3855], ["Si", 0.1667, 0.3333, 0.3855], ["Si", 0.3333, 0.6667, 0.3855], ["Si", 0.3333, 0.1667, 0.3855], ["Si", 0.5, 0.5, 0.3855], ["Si", 0.6667, 0.8333, 0.3855], ["Si", 0.5, 1.0, 0.3855], ["Si", 0.6667, 0.3333, 0.3855], ["Si", 0.8333, 0.6667, 0.3855], ["Si", 0.8333, 0.1667, 0.3855], ["C", 0.1667, 0.6667, 0.3714], ["C", 0.3333, 0.0, 0.3714], ["C", 0.1667, 0.1667, 0.3714], ["C", 0.3333, 0.5, 0.3714], ["C", 0.5, 0.8333, 0.3714], ["C", 0.5, 0.3333, 0.3714], ["C", 0.6667, 0.6667, 0.3714], ["C", 0.8333, 0.0, 0.3714], ["C", 0.6667, 0.1667, 0.3714], ["C", 0.8333, 0.5, 0.3714], ["C", 0.0, 0.8333, 0.3714], ["C", 0.0, 0.3333, 0.3714], ["H", 0.1667, 0.6667, 0.3476], ["H", 0.3333, 0.0, 0.3476], ["H", 0.1667, 0.1667, 0.3476], ["H", 0.3333, 0.5, 0.3476], ["H", 0.5, 0.8333, 0.3476], ["H", 0.5, 0.3333, 0.3476], ["H", 0.6667, 0.6667, 0.3476], ["H", 0.8333, 0.0, 0.3476], ["H", 0.6667, 0.1667, 0.3476], ["H", 0.8333, 0.5, 0.3476], ["H", 0.0, 0.8333, 0.3476], ["H", 0.0, 0.3333, 0.3476], ["Si", 0.9972, 0.5037, 0.9975], ["Si", 0.1654, 0.8324, 0.9983], ["Si", 0.9982, 0.0015, 0.001], ["Si", 0.1655, 0.3321, 0.9984], ["Si", 0.3289, 0.6646, 0.9991], ["Si", 0.3289, 0.1654, 0.0007], ["Si", 0.5019, 0.4994, 0.9994], ["Si", 0.6579, 0.8308, 0.0009], ["Si", 0.4945, 0.9972, 0.0005], ["Si", 0.6625, 0.3321, 0.9985], ["Si", 0.8324, 0.6742, 0.9993], ["Si", 0.83, 0.1651, 0.0087], ["C", 0.1629, 0.6648, 0.0134], ["C", 0.3303, 0.9992, 0.014], ["C", 0.1639, 0.1677, 0.0143], ["C", 0.3321, 0.4988, 0.0129], ["C", 0.494, 0.8317, 0.0144], ["C", 0.4981, 0.3314, 0.0139], ["C", 0.6648, 0.6681, 0.0144], ["C", 0.829, 0.9976, 0.015], ["C", 0.6633, 0.1662, 0.0141], ["C", 0.8302, 0.5015, 0.0119], ["C", 0.0007, 0.8357, 0.0138], ["C", 0.998, 0.3351, 0.0127], ["Si", 0.1657, 0.6665, 0.0553], ["Si", 0.332, 0.9989, 0.0557], ["Si", 0.167, 0.1671, 0.0559], ["Si", 0.3334, 0.4996, 0.0552], ["Si", 0.4979, 0.832, 0.056], ["Si", 0.4999, 0.3334, 0.0556], ["Si", 0.6659, 0.6664, 0.0558], ["Si", 0.8325, 0.9987, 0.0572], ["Si", 0.6653, 0.1666, 0.0568], ["Si", 0.8328, 0.5009, 0.0549], ["Si", 0.0009, 0.8337, 0.0556], ["Si", 0.0006, 0.3347, 0.0563], ["C", 0.1667, 0.5, 0.0699], ["C", 0.3333, 0.8333, 0.0699], ["C", 0.1667, 1.0, 0.0699], ["C", 0.3333, 0.3333, 0.0699], ["C", 0.5, 0.6667, 0.0699], ["C", 0.5, 0.1667, 0.0699], ["C", 0.6667, 0.5, 0.0699], ["C", 0.8333, 0.8333, 0.0699], ["C", 0.6667, 1.0, 0.0699], ["C", 0.8333, 0.3333, 0.0699], ["C", 0.0, 0.6667, 0.0699], ["C", 0.0, 0.1667, 0.0699], ["Si", 0.1667, 0.5, 0.112], ["Si", 0.3333, 0.8333, 0.112], ["Si", 0.1667, 1.0, 0.112], ["Si", 0.3333, 0.3333, 0.112], ["Si", 0.5, 0.6667, 0.112], ["Si", 0.5, 0.1667, 0.112], ["Si", 0.6667, 0.5, 0.112], ["Si", 0.8333, 0.8333, 0.112], ["Si", 0.6667, 1.0, 0.112], ["Si", 0.8333, 0.3333, 0.112], ["Si", 0.0, 0.6667, 0.112], ["Si", 0.0, 0.1667, 0.112], ["C", 0.1667, 0.6667, 0.126], ["C", 0.3333, 0.0, 0.126], ["C", 0.1667, 0.1667, 0.126], ["C", 0.3333, 0.5, 0.126], ["C", 0.5, 0.8333, 0.126], ["C", 0.5, 0.3333, 0.126], ["C", 0.6667, 0.6667, 0.126], ["C", 0.8333, 0.0, 0.126], ["C", 0.6667, 0.1667, 0.126], ["C", 0.8333, 0.5, 0.126], ["C", 0.0, 0.8333, 0.126], ["C", 0.0, 0.3333, 0.126], ["Si", 0.1667, 0.6667, 0.168], ["Si", 0.3333, 0.0, 0.168], ["Si", 0.1667, 0.1667, 0.168], ["Si", 0.3333, 0.5, 0.168], ["Si", 0.5, 0.8333, 0.168], ["Si", 0.5, 0.3333, 0.168], ["Si", 0.6667, 0.6667, 0.168], ["Si", 0.8333, 0.0, 0.168], ["Si", 0.6667, 0.1667, 0.168], ["Si", 0.8333, 0.5, 0.168], ["Si", 0.0, 0.8333, 0.168], ["Si", 0.0, 0.3333, 0.168], ["C", 1.0, 0.5, 0.1819], ["C", 0.1667, 0.8333, 0.1819], ["C", 0.0, 0.0, 0.1819], ["C", 0.1667, 0.3333, 0.1819], ["C", 0.3333, 0.6667, 0.1819], ["C", 0.3333, 0.1667, 0.1819], ["C", 0.5, 0.5, 0.1819], ["C", 0.6667, 0.8333, 0.1819], ["C", 0.5, 1.0, 0.1819], ["C", 0.6667, 0.3333, 0.1819], ["C", 0.8333, 0.6667, 0.1819], ["C", 0.8333, 0.1667, 0.1819], ["Si", 1.0, 0.5, 0.224], ["Si", 0.1667, 0.8333, 0.224], ["Si", 0.0, 0.0, 0.224], ["Si", 0.1667, 0.3333, 0.224], ["Si", 0.3333, 0.6667, 0.224], ["Si", 0.3333, 0.1667, 0.224], ["Si", 0.5, 0.5, 0.224], ["Si", 0.6667, 0.8333, 0.224], ["Si", 0.5, 1.0, 0.224], ["Si", 0.6667, 0.3333, 0.224], ["Si", 0.8333, 0.6667, 0.224], ["Si", 0.8333, 0.1667, 0.224], ["C", 0.1667, 0.6667, 0.238], ["C", 0.3333, 0.0, 0.238], ["C", 0.1667, 0.1667, 0.238], ["C", 0.3333, 0.5, 0.238], ["C", 0.5, 0.8333, 0.238], ["C", 0.5, 0.3333, 0.238], ["C", 0.6667, 0.6667, 0.238], ["C", 0.8333, 0.0, 0.238], ["C", 0.6667, 0.1667, 0.238], ["C", 0.8333, 0.5, 0.238], ["C", 0.0, 0.8333, 0.238], ["C", 0.0, 0.3333, 0.238], ["H", 0.1667, 0.6667, 0.2618], ["H", 0.3333, 0.0, 0.2618], ["H", 0.1667, 0.1667, 0.2618], ["H", 0.3333, 0.5, 0.2618], ["H", 0.5, 0.8333, 0.2618], ["H", 0.5, 0.3333, 0.2618], ["H", 0.6667, 0.6667, 0.2618], ["H", 0.8333, 0.0, 0.2618], ["H", 0.6667, 0.1667, 0.2618], ["H", 0.8333, 0.5, 0.2618], ["H", 0.0, 0.8333, 0.2618], ["H", 0.0, 0.3333, 0.2618], ["O", 0.5407, 0.1819, 0.7656], ["Sc", 0.8192, 0.4865, 0.671], ["O", 0.8087, 0.3776, 0.8986], ["O", 0.2164, 0.7458, 0.8424], ["O", 0.5077, 0.5107, 0.6451], ["O", 0.1743, 0.4095, 0.7672], ["La", 0.1602, 0.6161, 0.7926], ["La", 0.683, 0.1032, 0.6839], ["O", 0.5017, 0.0019, 0.6458], ["O", 0.5192, 0.0417, 0.908], ["O", 0.8543, 0.9983, 0.7848], ["O", 0.6332, 0.7182, 0.7642], ["O", 0.403, 0.6028, 0.7142], ["O", 0.9857, 0.9469, 0.9065], ["O", 0.1816, 0.2611, 0.9078], ["Sc", 0.7624, 0.3689, 0.7898], ["O", 0.1485, 0.4564, 0.8316], ["Sc", 0.1642, 0.6756, 0.9337], ["O", 0.3448, 0.8471, 0.7051], ["La", 0.426, 0.4738, 0.762], ["O", 0.516, 0.4984, 0.9637], ["La", 0.6396, 0.0099, 0.7925], ["O", 0.3894, 0.7388, 0.9076], ["O", 0.9999, 0.9954, 0.6458], ["O", 0.6581, 0.4881, 0.6971], ["O", 0.9541, 0.8042, 0.7628], ["O", 0.6545, 0.8414, 0.9651], ["La", 0.7963, 0.6885, 0.8034], ["O", 0.3983, 0.8148, 0.7744], ["O", 0.8343, 0.6967, 0.9635], ["O", 0.1688, 0.8314, 0.6465], ["Sc", 0.8153, 0.8543, 0.9366], ["La", 0.6278, 0.6955, 0.6818], ["O", 0.3181, 0.1583, 0.9644], ["O", 0.9952, 0.6609, 0.6928], ["Sc", 0.4564, 0.7923, 0.7332], ["O", 0.368, 0.4656, 0.872], ["La", 0.4061, 0.3229, 0.678], ["O", 0.8563, 0.17, 0.6457], ["O", 0.0003, 0.5032, 0.9607], ["O", 0.2735, 0.1796, 0.7847], ["La", 0.3985, 0.7011, 0.8592], ["Sc", 0.5505, 0.9021, 0.9323], ["O", 0.6634, 0.9304, 0.7222], ["Sc", 0.1388, 0.3364, 0.8683], ["La", 0.1891, 0.6094, 0.6828], ["O", 0.1312, 0.1607, 0.849], ["La", 0.9897, 0.5283, 0.864], ["O", 0.5156, 0.3308, 0.9082], ["O", 0.6482, 0.2096, 0.8189], ["O", 0.7634, 0.0132, 0.9174], ["O", 0.8603, 0.2638, 0.7744], ["Sc", 0.4659, 0.1534, 0.9357], ["O", 0.3265, 0.6653, 0.9627], ["La", 0.9401, 0.285, 0.9273], ["O", 0.4106, 0.3059, 0.73], ["Sc", 0.3545, 0.2601, 0.8797], ["O", 0.6759, 0.8564, 0.6459], ["Sc", 0.6237, 0.3277, 0.7279], ["Sc", 0.9809, 0.3529, 0.739], ["O", 0.619, 0.9242, 0.8426], ["O", 0.1543, 0.3263, 0.9624], ["O", 0.9194, 0.8192, 0.8439], ["O", 0.914, 0.2259, 0.8702], ["O", 0.8561, 0.8107, 0.7067], ["O", 0.8067, 0.3409, 0.7077], ["O", 0.6667, 0.3259, 0.6462], ["La", 0.0747, 0.205, 0.8], ["O", 0.2824, 0.074, 0.9069], ["O", 0.5678, 0.4372, 0.8039], ["O", 0.1249, 0.4829, 0.9026], ["O", 0.6548, 0.3136, 0.9623], ["O", 0.0499, 0.5678, 0.7447], ["Sc", 0.0058, 0.8417, 0.6746], ["O", 0.9833, 0.008, 0.9652], ["La", 0.1495, 0.9111, 0.8681], ["Sc", 0.4576, 0.2266, 0.8083], ["O", 0.3406, 0.6681, 0.6458], ["O", 0.6764, 0.6984, 0.9099], ["O", 0.4998, 0.0066, 0.9644], ["O", 0.1819, 0.3312, 0.647], ["O", 0.9948, 0.2229, 0.7078], ["Sc", 0.8102, 0.8815, 0.7461], ["O", 0.0569, 0.704, 0.9001], ["O", 0.4054, 0.1525, 0.8499], ["O", 0.835, 0.6704, 0.6468], ["O", 0.1825, 0.0089, 0.6967], ["Sc", 0.1454, 0.0959, 0.9336], ["O", 0.3319, 0.1444, 0.6444], ["O", 0.1681, 0.8246, 0.9623], ["O", 0.9112, 0.5411, 0.8124], ["La", 0.8494, 0.9719, 0.8691], ["Sc", 0.9136, 0.6471, 0.7338], ["La", 0.3005, 0.0536, 0.7428], ["O", 0.4937, 0.1499, 0.6994], ["La", 0.6469, 0.1682, 0.8697], ["O", 0.7467, 0.4915, 0.7567], ["Sc", 0.338, 0.9851, 0.6723], ["La", 0.3677, 0.506, 0.9278], ["O", 0.9945, 0.4945, 0.6465], ["Sc", 0.0194, 0.1708, 0.668], ["La", 0.731, 0.5186, 0.9264]]}, "definitions": "The barrier for holes is the channel's valence edge less the insulator's, and that for electrons is the insulator's conduction edge less the channel's. By our own rule, the glass's valence edge passes over one filled level for every 20 anions, which in oxides usually puts it 0.2 to 0.7 eV under the highest, and with nitrogen can put it further. Its conduction edge passes over up to as many empty levels that are spread over fewer than ten atoms.", "run_times": ["r²SCAN and HSE06 on the channel's crystal (8 atoms): 8 s on 16 vCPUs (Intel Xeon).", "melt, quench and vibrations of the glass with PET-MAD, 6 runs (100 atoms): 2,043 to 2,118 s each on 4 vCPUs (AMD EPYC).", "r²SCAN relaxation of the glass in the DFT code, 6 runs (100 atoms): 109 to 695 s each on 16 vCPUs (AMD EPYC, Intel Xeon).", "levels of the glass in the DFT code, once with HSE06 and twice with dielectric-dependent PBE0, 6 runs (100 atoms): 292 to 590 s each on 16 vCPUs (AMD EPYC, Intel Xeon).", "melt and quench of the insulator on the channel with PET-MAD, 10 runs (270 atoms): 639 to 3,447 s each on 16 vCPUs (AMD EPYC, Intel Xeon).", "r²SCAN relaxation of the stack in the DFT code, 10 runs (366 atoms): 250 to 533 s each on 16 vCPUs (AMD EPYC, Intel Xeon)."]}